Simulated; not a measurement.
{"step": "CH2N* → CH2* + N*", "face": "CoSi(100)", "about": "Part of a network of reactions for the thermal atomic layer deposition of CoSi on itself. The slab was cut from the crystal at rev-vdW-DF2's lattice (a = 4.419 Å), and is 7.5 Å thick, with its lowest 50% of atoms held and Co and Si outermost. In rev-vdW-DF2 it had the lowest surface energy, by only 1 to 3%, of 29 endings of 6 low-index faces that aren't polar, each in its smallest cell, at chemical potentials midway between those of the film's equilibria with its two neighbouring solids. In rev-vdW-DF2's tests of this slab with Cl, CO and an adatom, a finer k-mesh than the energies' moved an energy of adsorption by up to 0.008 eV (0.5%), a wider cell (where the site was the same) by 0.005 eV (0.3%), and more held layers by 0.01 eV (0.7%), where the percentages are of those energies' mean size. The clean slab has no moment in rev-vdW-DF2, but r²SCAN+rVV10 has a magnetic state that is 20 meV an atom lower, which isn't used.", "method": "Plane-wave PAW DFT in our DFT code. rev-vdW-DF2 made the structures and vibrations, from starts that learned potentials proposed, and r²SCAN+rVV10, optB88-vdW and RPBE are single points on those structures. optB88-vdW is close kin to rev-vdW-DF2, so their agreement shows little, and RPBE has no dispersion, so it binds large fragments too weakly. A star marks what is adsorbed. Each fragment is alone in its cell on a clean face, where a film that grows is crowded and rough. Energies are electronic, with no zero-point energy unless they say so. The slab is Co48Si48, with its lowest 48 atoms held, in a cell of 1.17 nm² by 25 Å, with a dipole correction. Its k-mesh is 2×2 shifted for structures and 3×3 for energies, which are extrapolated from a Gaussian smearing of 0.2 eV. Each energy had a search for lower electronic states. rev-vdW-DF2's also tested for a magnet, and the other methods have spin only where it found one. Wavenumbers are with the slab held still, so by the reduced mass the stretch of a bond to one of its atoms is too low, by up to about half where that atom is much the lighter. Reactants and products are each at their lowest found, and apart, from runs that aren't among those timed here. Atoms count as bonded within 1.22 times the sum of their covalent radii plus 0.1 Å, and hollows of different stacking aren't told apart.", "search": "The learned potential PET-MAD began 18 scans and 40 guesses with the bonds half made, and refined the lowest, which it also tried at 24 other places. Another learned potential climbed from 32 copies of the lowest tops. DFT tried 2 of the lowest paths, and a lower one may exist. Moves between sites and conformers are taken to be faster than the step. One calculator jumped between all these structures, which is the likely cause of any warning on its trajectory's energy.", "known_errors": ["Against 15 barriers of small molecules on Ru, Rh, Ir and NiAl, derived from measurements (three are those of functionals that match molecular beams, one of them RPBE), the mean absolute error was 0.41 eV (46% of the mean size) in rev-vdW-DF2, 0.50 (55%) in r²SCAN+rVV10, 0.35 (39%) in optB88-vdW and 0.16 (18%) in RPBE. On average rev-vdW-DF2 put the 7 from the gas 0.56 eV (77%) too low, the 5 splittings on the surface 0.29 eV (31%) too low and the 3 recombinations 0.28 eV (22%) too high. In rev-vdW-DF2, 29 differences between them of over 0.2 eV (0.87 on average) were 58% off, and 86% had the right sign. So rev-vdW-DF2 missed our pass mark (0.2 eV and 25%, with differences under 50% off and 85% right in sign). RPBE met it. Trends between faces are barely tested. No measured case had a halogen, a precursor or a large ligand, or was on Mo or a silicide.", "A random 162 steps were searched again on PET-MAD alone, about three times as hard and from another seed. In rev-vdW-DF2 its top was over 0.1 eV lower (about 14% of a typical barrier) in 24, and that much higher in 11. Only 10 of the lower ones were converged saddles that lead to the products, and those were at most 0.5 eV lower.", "As a test of the program alone, VASP made r²SCAN+rVV10 single points on the same structures for 1099 steps of smaller fragments without spin. Its barriers differed from our DFT code's by a mean 0.004 eV (0.6% of their mean size), and by at most 0.03."], "outcome": "The top is a saddle that was converged on DFT's forces, with a negative curvature along its mode. DFT relaxations from its two sides gave the structures before and after it. Those could stop at 0.05 eV/Å, so either may be a shelf and no true minimum.", "top_above_the_reactants_eV": {"rev-vdW-DF2": 1.42, "r²SCAN+rVV10": 1.37, "optB88-vdW": 1.4, "RPBE": 1.55, "range": "0.18 eV, 13% of their mean size (0.05 eV without RPBE)"}, "reaction_energy_eV": {"rev-vdW-DF2": 0.43, "r²SCAN+rVV10": 0.3, "optB88-vdW": 0.38, "RPBE": 0.41, "range": "0.13 eV, 34% of their mean size (0.13 eV without RPBE)", "signs": "agree"}, "rates": {"about": "By transition-state theory, at kT/h over the highest in free energy of the top and the two sides, with no tunnelling, diffusion or count of equivalent paths. Where two fragments meet, a constant is per site, and is to be multiplied by both coverages. The adsorbate's atoms vibrate harmonically on a rigid slab, with imaginary modes and those under 50 cm⁻¹ raised to that, which understates the entropy of what is loosely bound.", "°C": [200, 300, 400], "forward": {"rev-vdW-DF2_zero_point_change_to_the_top_eV": -0.09, "rev-vdW-DF2_prefactor_over_the_top_at_300_°C_per_s": "9.9e+12", "log10_rate_constant_per_s": {"rev-vdW-DF2": [-1.2, 1.3, 3.1], "r²SCAN+rVV10": [-0.7, 1.8, 3.5], "optB88-vdW": [-1.0, 1.5, 3.2], "RPBE": [-2.6, 0.2, 2.2], "range": [1.9, 1.6, 1.3], "range_without_RPBE": [0.5, 0.5, 0.4]}}, "backward": {"rev-vdW-DF2_zero_point_change_to_the_top_eV": -0.02, "rev-vdW-DF2_prefactor_over_the_top_at_300_°C_per_s": "6.7e+12", "log10_rate_constant_per_s": {"rev-vdW-DF2": [2.5, 4.3, 5.6], "r²SCAN+rVV10": [1.6, 3.6, 5.0], "optB88-vdW": [2.1, 4.0, 5.3], "RPBE": [0.9, 3.0, 4.5], "range": [1.6, 1.3, 1.1], "range_without_RPBE": [0.9, 0.7, 0.6]}}}, "in_rev-vdW-DF2": {"apart": {"CH2N*": "C to 1 Co; N to 1 Co and 2 Si", "CH2*": "C to 1 Co and 1 Si", "N*": "N to 1 Co and 2 Si"}, "along_the_path": {"before": {"eV_against_the_top_on_the_structures_mesh": -0.68, "parting_C1–N4_Å": 1.49, "bonded": "C to 1 Co; N to 2 Co and 2 Si"}, "top": {"eV_against_the_top_on_the_structures_mesh": 0.0, "parting_C1–N4_Å": 2.21, "bonded": "C to 1 Co; N to 1 Co and 2 Si"}, "after": {"eV_against_the_top_on_the_structures_mesh": -1.13, "parting_C1–N4_Å": 3.59, "bonded": "C to 1 Co and 1 Si; N to 1 Co and 2 Si"}}, "at_the_top": {"bonds_to_the_slab_Å": {"C1–Co(s)": [1.85], "N4–Si(s)": [1.75, 1.81], "N4–Co(s)": [1.99]}, "own_bonds_Å": {"C1–H2": 1.1, "C1–H3": 1.1}, "bader_charge_e": -1.89, "bader_charges_e": {"C1": -0.19, "H2": 0.05, "H3": 0.05, "N4": -1.79}, "work_function_eV": {"clean": 4.79, "with_it": 4.69}, "d_band_centre_of_the_bonded_atoms_when_clean_eV": -1.05, "largest_move_of_a_slab_atom_Å": 0.25, "wavenumbers_cm-1": "200i 171 250 430 547 602 660 699 921 1344 2963 3056", "structure_Å": "C1 0.00 0.00 1.56; H2 0.88 -0.25 2.17; H3 -0.67 0.70 2.06; N4 0.94 1.75 0.60; Co(s) -0.40 -0.98 0.04; Si(s) 1.09 0.53 -0.73; Si(s) 0.55 3.38 0.08; Co(s) 2.78 2.12 -0.03"}}, "notes_on_the_results": {"doubts": ["N* has a moment, but r²SCAN+rVV10 would make the whole slab a magnet. So that method ran without spin, and its energy includes rev-vdW-DF2's change with spin, of -0.01 eV."]}, "run_times": ["a search for a fragment's poses with the learned potential PET-MAD (100 atoms): 250 s on 16 vCPUs (AMD EPYC).", "a search for a step's saddles with the learned potential PET-MAD (100 atoms): 1,040 s on 16 vCPUs (AMD EPYC).", "rev-vdW-DF2 search for a saddle and its ends in our DFT code, with the learned potential PET-MAD choosing the steps (100 atoms): 857 s on 16 vCPUs (AMD EPYC).", "rev-vdW-DF2 relaxation of a slab in our DFT code (96 atoms): 26 s on 16 vCPUs (AMD EPYC).", "rev-vdW-DF2 single point on a slab in our DFT code, with a search for lower electronic states, 3 runs (96 to 100 atoms): 18 to 1,260 s each on 16 vCPUs (AMD EPYC).", "r²SCAN+rVV10 single point on a slab in our DFT code, with a search for lower electronic states, 2 runs (96 to 100 atoms): 173 to 203 s each on 16 vCPUs (AMD EPYC).", "optB88-vdW single point on a slab in our DFT code, with a search for lower electronic states, 2 runs (96 to 100 atoms): 42 to 82 s each on 16 vCPUs (AMD EPYC).", "RPBE single point on a slab in our DFT code, with a search for lower electronic states, 2 runs (96 to 100 atoms): 36 to 68 s each on 16 vCPUs (AMD EPYC).", "searches for saddles and their ends with a learned potential, and not DFT (100 atoms): 22 s on one shared H100.", "rev-vdW-DF2 force constants of an adsorbate by finite differences in our DFT code (100 atoms): 885 s on 16 vCPUs (Intel Xeon)."]}